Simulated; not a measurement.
{"formula": "LaNiSb", "space_group": "P6_3/mmc", "property": "plasma frequency and Fermi velocity", "method": {"name": "r²SCAN", "program": "The DFT code and BoltzTraP2 26.3.1", "known_error": "In our tests on 28 metals, its plasma frequencies missed the measured ones by 13% in the median and were mostly too high, most of all in the magnets Fe and FeSn, at 1.7 and 2.6 times the measured."}, "notes": ["BoltzTraP2 interpolated the bands from 135 irreducible k-points. The sums over the Fermi surface are at 300 K, without spin–orbit coupling. The plasma frequency is Drude's, unscreened. All electrons are taken to have one mean free path λ, which isn't calculated. Correlations that make electrons heavier are left out."], "values": {"plasma_frequency_eV": 2.22, "rms_fermi_velocity_1e5_m_per_s": 3.76, "resistivity_times_mean_free_path_1e-16_ohm_m2": 40.2, "lowest_plasma_frequency_eV": 1.33, "highest_plasma_frequency_eV": 2.55, "resistivity_times_mean_free_path_along_best_axis_1e-16_ohm_m2": 31.7, "resistivity_times_mean_free_path_along_worst_axis_1e-16_ohm_m2": 87.3}, "structure": {"cell": {"a": 4.396, "c": 8.54}, "sites": [["La", "2a", 0, 0, 0], ["Ni", "2c", "1/3", "2/3", 0.25], ["Sb", "2d", "1/3", "2/3", 0.75]], "relaxed_in": "r²SCAN", "starting_structure": "a calculated one from the Materials Project"}, "ground_state": {"method": "r²SCAN", "program": "dft", "energy_above_hull_meV_per_atom": 55, "magnetic_order": "none"}, "notes_on_the_results": {"notes": ["The plasma frequency is 2.55 eV in the ab plane and 1.33 along c, with a root mean square of 2.22.", "The resistivity times λ is 31.7 × 10⁻¹⁶ Ω m² in the ab plane and 87.3 along c, with a harmonic mean of 40.2."]}, "run_times": {"this_property": ["r²SCAN single point with band energies, 2 runs (6 atoms, 405 k-points): 13 s (bands at 64 k-points) and 17 s (bands at 135 k-points) on 4 vCPUs (AMD EPYC).", "r²SCAN single point with band energies (6 atoms, 405 k-points, bands at 320 k-points): 11 s on 16 vCPUs (AMD EPYC).", "BoltzTraP2, band interpolation and Boltzmann transport, 2 runs (6 atoms, 6 bands): 4 s (64 irreducible k-points) and 5 s (135 irreducible k-points) on 4 vCPUs (AMD EPYC).", "Together these used 5.5 vCPU-minutes."]}}